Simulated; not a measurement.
{"formula": "Sn", "space_group": "Fd-3m", "property": "the gap and the moments in HISS, a hybrid with two range separations", "method": {"name": "a middle-range hybrid, starting from the crystal as relaxed in r²SCAN", "program": "dft", "run_in": "HISS", "in_general": "HISS has exact exchange only at middle range (Lucero et al., 2012). Spin–orbit coupling and zero-point motion are left out. Allowing for those, in our tests it usually beat HSE06 in main-group semiconductors above 1.5 eV (tetrahedral ones mostly within 0.3), copper and silver halides, and wide-gap ionic crystals, though there it stays too narrow. Narrower gaps were too wide, and transition-metal oxides' by up to 3 eV. The DFT code gives the levels and the moments, and our own scripts find the band edges among them.", "caveats": ["The authors of HISS fitted its three parameters partly to the band gaps of a small set of solids, and this crystal may have been among them."]}, "notes": ["The DFT code calculated the crystal as relaxed in r²SCAN, with no atom moved, in HISS, which has exact exchange only at middle range, on PBE: at most 36%, where two electrons are 0.8 Å apart, and none where they meet or are far apart."], "structure": {"origin_choice": 2, "cell": {"a": 6.566}, "sites": [["Sn", "8a", 0.125, 0.125, 0.125]], "relaxed_in": "r²SCAN", "starting_structure": "a measured one from the Crystallography Open Database"}, "values": {"band_gap_by_HISS_in_eV": 0, "excess_of_the_least_direct_gap_over_the_band_gap_by_HISS_in_eV": null}, "notes_on_the_results": {"notes": ["Band gap (HISS): none, or under 0.05 eV. The band edges aren't followed once the gap has closed, so how far the bands overlap or have crossed is unknown.", "Band gap (r²SCAN): none, or under 0.05 eV, as the valence and conduction bands touch or nearly do. The density of states at the Fermi level, averaged over about 0.1 eV, is under 0.02 per eV per atom."]}, "run_times": {"this_calculation": ["HISS single point with band energies (2 atoms, 6×6×6 k-mesh, bands at 1 k-point): 8 s on 16 vCPUs (Intel Xeon)."]}}